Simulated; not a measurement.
{"material": "amorphous SiO₂/largely crystalline HfO₂ with an oxide layer of 75% Ca and 25% Na", "family": "dipole layers between amorphous silica and largely crystalline hafnia", "design": {"dopant": "Ca", "codopant": "Na", "share": 25}, "added_cations_1e14_per_cm2": {"Ca": 5.44, "Na": 1.81}, "method": "Learned potentials made this structure. NEP89 quenched the two films, and PET-MAD relaxed them, and then, with every mass set to 25 u, melted the middle of the stack at 5000 K, held it at 3200 K for 4.5 ps, cooled it to 1400 K in 9 ps and then to 100 K, and relaxed it. r²SCAN at 500 eV (PAW, Γ point, dipole correction) then relaxed it for up to 12 steps, towards 0.12 eV/Å. Atoms tagged 0 stayed where the potentials put them, and those tagged 2 moved as one body. The undoped stacks' and crystalline oxides' values were calculated beforehand in the DFT code, with the same PAW files. A threshold shift is the vacuum step of a blank, which is the same stack with a layer of HfO₂, less this stack's.", "check_against_measurements": "This method missed its check: for six elements, differences between mean shifts were 0.32 V off, where 0.25 was allowed and predicting no change gives 0.44. That supports a large change's direction, and not its size. The other quantities are unchecked. No measured shift was compared for Ca. No measured shift was compared for Na.", "limits": "There is no silicon channel, gate metal or fixed charge, and the layer was put at the interface by hand. The potentials have no explicit long-range electrostatics. PET-MAD's energies favour large dipoles more than r²SCAN's do, so it probably exaggerates differences between layers. The slab's free faces can set its gap. The melt's height is fixed by an assumed volume for each oxide, which the added thickness mostly repeats.", "note": "This is one small glass. Its step scatters from glass to glass by 0.6 to 1.2 V, depending on the layer, so only the mean of many is a prediction. A state's shares are as the DFT code divides it among the atoms, and another division would give other shares.", "zero_of_the_shifts": "The blank only adds HfO₂ to HfO₂, which should shift nothing, yet its vacuum step lies 0.26 ± 0.05 V from that of the stack with no layer, for an unknown cause. So the zero of these shifts is unsure by about that much, and those from the blank were mostly more negative than the measured ones.", "threshold_shift_of_all_cells_V": {"mean": -1.138, "standard_error": 0.086, "cells": 128, "mean_from_the_stack_with_no_layer": -0.874}, "r2SCAN": {"vacuum_step_hafnia_less_silica_eV": -0.531, "slab_gap_eV": 4.183, "highest_filled_state_shares": {"O": 0.94, "Si": 0.05, "Hf": 0.0, "Ca": 0.0, "Na": 0.01}, "lowest_empty_state_shares": {"O": 0.61, "Si": 0.15, "Hf": 0.09, "Ca": 0.12, "Na": 0.03}, "threshold_shift_V": -1.077, "largest_force_left_eV_per_angstrom": 0.11, "dopants": {"Ca": {"effective_coordination_number": 4.59, "oxygen_bond_angstrom": 2.342, "share_of_its_oxygens_on_Si": 0.52, "share_of_its_oxygens_on_Hf": 0.57}, "Na": {"effective_coordination_number": 3.21, "oxygen_bond_angstrom": 2.37, "share_of_its_oxygens_on_Si": 0.43, "share_of_its_oxygens_on_Hf": 0.57}}, "Si_O_Si_bridges": 43, "oxygens_on_one_Si": 10, "O_O_bonds": 0}, "structure_from_the_learned_potentials": {"cell_angstrom": [10.5, 10.5, 28.0], "elements": "O O O Si O Si O Si O O O Si Si O Si O Si O O Si O O O Si Si O O O Si Si O Si O Si O Si O Si O Si O O Si O Si O O O O Si O O O O O O O O O O Si O Si O Si O O O O O Si O Hf Hf O Hf O O O O O O Hf O Hf Hf O Hf O Hf O O O O O Hf Hf Hf O O Hf O Hf O O O O Hf Hf O O O Hf O O O Hf O O Hf O O O Hf O O O O O O Hf O Hf O O O Hf O O Hf O O Hf O O Ca O O Ca O O O Ca Na Ca Ca O Ca Na", "tags": "111010011010001111101001000000111001010101100100101101010011110010001110222112122122121111221112111212121121212122121122212221212111212212121221111111111111111", "positions_angstrom": [[2.344, 5.731, 9.747], [5.624, 1.811, 11.879], [4.801, 0.336, 9.765], [3.048, 6.274, 8.34], [8.659, 7.663, 14.068], [3.704, 4.766, 5.875], [3.866, 1.414, 7.385], [5.502, 0.259, 11.237], [1.599, 0.552, 12.631], [5.513, 8.206, 5.26], [6.701, 5.773, 14.335], [8.765, 9.824, 6.193], [5.03, 0.634, 8.202], [2.208, 0.648, 5.436], [1.867, 1.299, 11.282], [7.05, 10.135, 11.252], [5.609, 6.974, 8.922], [0.836, 7.48, 10.975], [8.852, 1.768, 9.598], [8.962, 6.721, 6.384], [5.567, 5.619, 9.669], [8.94, 5.704, 7.664], [10.147, 10.12, 5.348], [1.393, 5.905, 11.04], [7.987, 1.631, 8.179], [7.657, 6.452, 5.413], [0.04, 3.918, 8.821], [5.44, 9.821, 7.31], [5.764, 9.775, 5.704], [8.961, 4.293, 8.46], [4.615, 9.854, 12.202], [7.115, 8.458, 11.068], [0.66, 1.449, 8.445], [3.611, 1.467, 5.785], [2.461, 5.691, 5.272], [7.568, 6.713, 13.37], [8.666, 0.412, 7.382], [9.019, 4.531, 11.544], [1.766, 6.825, 7.519], [0.944, 10.425, 8.903], [6.324, 6.992, 7.457], [8.345, 4.398, 9.994], [4.22, 2.324, 12.669], [6.371, 1.542, 8.252], [6.106, 6.777, 5.852], [8.603, 7.957, 10.652], [8.414, 3.063, 7.53], [5.112, 5.533, 5.449], [2.087, 0.127, 10.088], [1.471, 6.856, 5.91], [6.175, 8.228, 9.812], [10.323, 9.582, 9.701], [4.819, 0.511, 5.108], [4.015, 1.464, 13.99], [8.879, 8.308, 6.789], [4.266, 3.939, 12.929], [3.632, 4.993, 7.495], [3.628, 3.132, 5.462], [2.379, 5.825, 12.343], [0.546, 2.192, 10.912], [10.069, 8.538, 10.924], [6.65, 7.77, 12.462], [1.202, 9.896, 5.855], [1.726, 8.403, 5.375], [2.952, 4.793, 13.516], [1.096, 9.805, 7.459], [4.09, 7.516, 8.538], [7.354, 10.024, 5.376], [8.286, 5.758, 12.266], [3.168, 2.232, 11.402], [10.399, 2.418, 9.451], [10.402, 6.494, 5.642], [4.168, 9.495, 22.458], [9.425, 9.49, 22.47], [5.315, 0.742, 22.892], [2.639, 7.563, 15.537], [4.03, 7.7, 18.7], [0.388, 2.49, 21.073], [9.687, 9.006, 16.361], [5.64, 5.994, 21.073], [5.311, 4.245, 22.887], [4.429, 10.13, 17.958], [4.164, 5.991, 22.457], [8.171, 2.49, 20.887], [8.251, 9.634, 18.817], [1.506, 0.742, 21.355], [8.127, 2.307, 16.52], [10.324, 8.698, 14.415], [9.34, 0.656, 18.131], [7.967, 6.151, 18.591], [0.391, 9.492, 21.075], [8.166, 5.994, 20.886], [1.72, 0.67, 19.186], [1.845, 4.2, 19.215], [5.655, 3.601, 15.78], [1.501, 7.741, 21.351], [5.341, 5.421, 15.923], [2.747, 9.411, 18.699], [6.82, 7.939, 19.237], [2.875, 0.747, 22.83], [8.609, 0.402, 16.008], [0.068, 7.736, 22.885], [2.965, 5.917, 18.737], [5.31, 7.742, 22.888], [8.736, 3.211, 12.428], [9.779, 3.354, 18.689], [8.129, 0.742, 22.848], [5.558, 8.43, 17.592], [4.165, 2.491, 22.46], [4.32, 5.13, 17.65], [2.914, 5.988, 20.868], [6.617, 6.545, 17.138], [1.502, 4.24, 21.353], [2.92, 9.503, 20.87], [1.92, 8.895, 16.922], [5.646, 9.495, 21.078], [8.074, 2.484, 18.558], [1.268, 2.598, 16.668], [2.871, 4.243, 22.826], [9.423, 2.488, 22.47], [0.386, 5.989, 21.07], [7.169, 9.673, 17.044], [8.125, 7.743, 22.843], [6.756, 4.243, 21.369], [0.068, 4.239, 22.887], [7.161, 4.273, 19.105], [2.918, 2.49, 20.869], [7.402, 0.664, 14.391], [2.872, 7.744, 22.82], [9.29, 7.904, 18.864], [0.196, 7.545, 17.45], [9.528, 5.856, 17.378], [9.42, 5.988, 22.469], [4.631, 8.13, 15.777], [8.125, 4.241, 22.843], [8.175, 9.5, 20.887], [0.995, 2.495, 18.548], [0.072, 0.739, 22.89], [1.508, 7.706, 19.215], [6.76, 0.743, 21.372], [0.571, 7.017, 15.281], [5.645, 2.492, 21.079], [6.755, 7.743, 21.37], [1.888, 6.217, 17.083], [1.814, 3.835, 14.097], [7.203, 3.05, 14.466], [1.983, 8.736, 14.093], [3.554, 5.802, 14.686], [5.387, 10.093, 14.384], [10.11, 0.351, 14.635], [0.098, 4.97, 11.297], [10.086, 9.281, 12.343], [9.074, 0.909, 12.565], [6.011, 3.814, 10.549], [0.586, 4.679, 15.952], [2.557, 9.015, 12.008], [6.956, 0.829, 19.283], [1.781, 1.527, 14.727], [4.675, 1.786, 18.902]]}, "structure_after_r2SCAN": {"cell_angstrom": [10.5, 10.5, 28.0], "elements": "O O O Si O Si O Si O O O Si Si O Si O Si O O Si O O O Si Si O O O Si Si O Si O Si O Si O Si O Si O O Si O Si O O O O Si O O O O O O O O O O Si O Si O Si O O O O O Si O Hf Hf O Hf O O O O O O Hf O Hf Hf O Hf O Hf O O O O O Hf Hf Hf O O Hf O Hf O O O O Hf Hf O O O Hf O O O Hf O O Hf O O O Hf O O O O O O Hf O Hf O O O Hf O O Hf O O Hf O O Ca O O Ca O O O Ca Na Ca Ca O Ca Na", "tags": "111010011010001111101001000000111001010101100100101101010011110010001110222112122122121111221112111212121121212122121122212221212111212212121221111111111111111", "positions_angstrom": [[2.365, 5.739, 9.728], [5.671, 1.931, 11.76], [4.807, 0.335, 9.764], [3.048, 6.274, 8.34], [8.724, 7.867, 14.014], [3.704, 4.766, 5.875], [3.866, 1.414, 7.385], [5.572, 0.352, 11.211], [1.808, 0.571, 12.548], [5.513, 8.206, 5.26], [6.859, 5.86, 14.234], [8.765, 9.824, 6.193], [5.03, 0.634, 8.202], [2.208, 0.648, 5.436], [1.961, 1.348, 11.209], [7.114, 10.225, 11.151], [5.617, 7.018, 8.92], [0.862, 7.569, 10.886], [8.86, 1.79, 9.596], [8.962, 6.721, 6.384], [5.584, 5.685, 9.701], [8.94, 5.704, 7.664], [10.147, 10.12, 5.348], [1.441, 6.013, 11.011], [7.987, 1.631, 8.179], [7.657, 6.452, 5.413], [0.04, 3.918, 8.821], [5.44, 9.821, 7.31], [5.764, 9.775, 5.704], [8.961, 4.293, 8.46], [4.752, 9.977, 12.249], [7.172, 8.546, 10.976], [0.672, 1.5, 8.382], [3.611, 1.467, 5.785], [2.461, 5.691, 5.272], [7.696, 6.865, 13.303], [8.666, 0.412, 7.382], [9.113, 4.655, 11.504], [1.766, 6.825, 7.519], [0.987, 10.494, 8.864], [6.324, 6.992, 7.457], [8.38, 4.488, 9.992], [4.273, 2.492, 12.535], [6.371, 1.542, 8.252], [6.106, 6.777, 5.852], [8.65, 8.046, 10.535], [8.414, 3.063, 7.53], [5.112, 5.533, 5.449], [2.166, 0.196, 9.992], [1.471, 6.856, 5.91], [6.195, 8.302, 9.748], [10.347, 9.696, 9.653], [4.819, 0.511, 5.108], [4.073, 1.698, 13.891], [8.879, 8.308, 6.789], [4.355, 4.115, 12.755], [3.632, 4.993, 7.495], [3.628, 3.132, 5.462], [2.466, 6.037, 12.281], [0.572, 2.165, 10.884], [10.105, 8.638, 10.851], [6.734, 7.829, 12.356], [1.202, 9.896, 5.855], [1.726, 8.403, 5.375], [3.076, 4.974, 13.404], [1.096, 9.805, 7.459], [4.09, 7.516, 8.538], [7.354, 10.024, 5.376], [8.501, 5.93, 12.239], [3.2, 2.374, 11.284], [10.413, 2.421, 9.433], [10.402, 6.494, 5.642], [4.351, 9.786, 22.254], [9.607, 9.781, 22.266], [5.497, 1.033, 22.688], [2.779, 7.765, 15.376], [4.198, 7.981, 18.503], [0.571, 2.781, 20.869], [9.852, 9.276, 16.206], [5.823, 6.285, 20.869], [5.493, 4.536, 22.683], [4.583, 10.397, 17.667], [4.347, 6.282, 22.253], [8.353, 2.781, 20.683], [8.391, 9.908, 18.62], [1.688, 1.033, 21.151], [8.356, 2.601, 16.322], [10.437, 8.886, 14.277], [9.493, 0.912, 17.934], [8.117, 6.433, 18.411], [0.574, 9.783, 20.87], [8.348, 6.285, 20.682], [1.906, 0.936, 18.98], [2.0, 4.499, 19.017], [5.783, 3.757, 15.711], [1.683, 8.032, 21.147], [5.463, 5.576, 15.812], [2.929, 9.692, 18.483], [6.974, 8.227, 19.026], [3.057, 1.038, 22.626], [8.768, 0.669, 15.837], [0.25, 8.027, 22.681], [3.131, 6.196, 18.565], [5.493, 8.033, 22.684], [8.792, 3.341, 12.368], [9.97, 3.612, 18.484], [8.311, 1.033, 22.644], [5.719, 8.662, 17.379], [4.348, 2.782, 22.256], [4.496, 5.337, 17.562], [3.096, 6.279, 20.664], [6.751, 6.781, 16.952], [1.684, 4.531, 21.148], [3.102, 9.794, 20.666], [2.079, 9.148, 16.711], [5.828, 9.786, 20.874], [8.258, 2.772, 18.374], [1.443, 2.844, 16.512], [3.054, 4.534, 22.622], [9.605, 2.779, 22.265], [0.568, 6.28, 20.865], [7.306, 9.933, 16.825], [8.308, 8.034, 22.639], [6.939, 4.534, 21.165], [0.25, 4.53, 22.683], [7.341, 4.55, 18.899], [3.101, 2.781, 20.665], [7.511, 0.93, 14.252], [3.054, 8.035, 22.616], [9.442, 8.181, 18.679], [0.346, 7.805, 17.293], [9.674, 6.111, 17.224], [9.602, 6.279, 22.264], [4.76, 8.351, 15.582], [8.307, 4.532, 22.639], [8.357, 9.791, 20.683], [1.193, 2.769, 18.389], [0.254, 1.03, 22.686], [1.677, 7.994, 19.012], [6.943, 1.034, 21.168], [0.667, 7.219, 15.158], [5.827, 2.783, 20.875], [6.938, 8.034, 21.166], [2.052, 6.46, 16.904], [1.921, 4.03, 13.961], [7.369, 3.322, 14.368], [2.064, 8.823, 13.893], [3.711, 5.958, 14.568], [5.462, 10.425, 14.439], [10.225, 0.579, 14.433], [0.2, 5.019, 11.264], [10.11, 9.42, 12.24], [9.05, 1.036, 12.435], [6.138, 3.961, 10.66], [0.673, 4.911, 15.842], [2.753, 9.066, 11.873], [7.122, 1.114, 19.07], [1.849, 1.743, 14.585], [4.879, 2.11, 18.597]]}, "run_times": ["melt and quench of 2 cells with the learned potential PET-MAD, 64 runs (159 atoms): 2,047 to 5,089 s each on 4 vCPUs (AMD EPYC, Intel Xeon).", "r²SCAN relaxation, 128 runs (159 atoms): 94 to 1,174 s each on 16 vCPUs (AMD EPYC, Intel Xeon).", "HSE06 single point, 4 runs (159 atoms): 416 to 817 s each on 16 vCPUs (AMD EPYC, Intel Xeon)."]}